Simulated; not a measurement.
{"formula": "NaSnS2", "space_group": "R-3m", "property": "surface energy and work function", "of": {"face": "(1 0 -1 4)", "termination": "NaSnS2, with NaSnS2 at 2.80 Å beneath it as cut"}, "method": {"name": "r²SCAN on a slab", "program": "dft", "known_error": "In our r²SCAN tests, work functions were 0.2 eV too low on average and up to 0.7 (37 faces of 16 crystals), and five elements' mean surface energies within 21% of measurement; compounds' are untested."}, "notes": ["The surface stress is rough: in our test on one face of a metal, it went from 0.8 to 1.9 N/m with the mesh and the thickness.", "The cut breaks 6.4 Na–S (2.89 Å) and 6.4 Sn–S (2.73 Å) bonds per nm², for the two new faces together.", "The slab is bare and stoichiometric. A learned potential (PET-OMat) chose its cut and starting positions, from which r²SCAN relaxed it, with its middle held. A reconstruction may have been missed, and no other thickness was tried.", "The values leave out spin–orbit coupling."], "caution": "Some of these results are doubtful; see the notes after them.", "structure": {"cell": {"a": 3.872, "c": 20.317}, "sites": [["Na", "3a", 0, 0, 0], ["Sn", "3b", 0, 0, 0.5], ["S", "6c", 0, 0, 0.2435]], "relaxed_in": "r²SCAN", "starting_structure": "a calculated one from the Materials Project", "slab": {"atoms": 24, "thickness_A": 16.8, "surface_cell": {"a": 3.87, "b": 8.12, "gamma": 90.0}}}, "values": {"surface_energy_J_per_m2": 0.13, "work_function_eV": 4.26, "tensile_surface_stress_averaged_over_directions_N_per_m": 0.2, "outer_atoms_move_out_from_slab_middle_A": {"S": -0.27, "Na": -0.05, "Sn": 0.18}}, "ground_state": {"method": "r²SCAN", "program": "dft", "energy_above_hull_meV_per_atom": 90, "magnetic_order": "none"}, "notes_on_the_results": {"notes": ["The surface energy is so low that long-range dispersion forces, which r²SCAN lacks, may add much to it.", "The atoms of so soft a crystal can stay where the learned potential left them, with forces under the limit, so the outer atoms' moves are unsure."]}, "run_times": {"this_property": ["The learned potential PET-OMat, first guess at the structure, which DFT may not use (4 atoms): 11 s on 4 vCPUs (AMD EPYC).", "The learned potential PET-OMat, screening and relaxations of candidate slabs, 3 runs (at most 112 atoms): from 24 s (1 face) to 2.0 min (13 faces) on 16 vCPUs (AMD EPYC), summing to 2.9 min.", "r²SCAN relaxation in a fixed cell, 2 runs (cell with vacuum): 18 s (16 atoms, 60 k-points, 5 steps) and 28 s (24 atoms, 50 k-points, 8 steps) on 16 vCPUs (AMD EPYC).", "r²SCAN relaxation in a fixed cell (36 atoms, 24 k-points, cell with vacuum, 7 steps): 5 s on one H100 GPU.", "r²SCAN single point, 4 runs: from 21 s (24 atoms, 98 k-points, cell with vacuum) to 71 s (36 atoms, 48 k-points, cell with vacuum) on 16 vCPUs, summing to 2.4 min.", "r²SCAN single point, 2 runs (4 atoms): 33 s (2,352 k-points) and 52 s (2,544 k-points) on 4 vCPUs.", "Together these used 1.7 vCPU-hours and 5 s of an H100.", "These runs were for 3 cuts of its faces together."]}}